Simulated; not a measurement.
{"formula": "Li2AuSb", "space_group": "F-43m", "property": "Mössbauer parameters", "of": {"nucleus": "121Sb"}, "method": {"name": "r²SCAN", "program": "dft", "known_error": "In our tests its isomer shifts missed 16 measured ones by 0.5 mm/s on average, and its quadrupole couplings missed 83 measured ones of various elements, three of them Sb's, by 10% in the median."}, "notes": ["The parameters are for atoms at rest. Velocities are for the γ ray of 37.13 keV.", "The isomer shift is against InSb, from the density at the nucleus by a straight line that is fitted to the measured shifts of 16 sites. In our tests that line put InSb itself at +0.47 mm/s, and not at zero. How well it ranks similar crystals hasn't been tested.", "The values leave out spin–orbit coupling."], "caution": "The crystal's structure or ground state is in some doubt; see the notes after the results.", "values": {"sites": {"Sb": {"isomer_shift_mm_per_s": 1.04, "quadrupole_coupling_mm_per_s": 0}}}, "structure": {"cell": {"a": 6.554}, "sites": [["Li", "4a", 0, 0, 0], ["Li", "4c", 0.25, 0.25, 0.25], ["Au", "4b", 0.5, 0.5, 0.5], ["Sb", "4d", 0.75, 0.75, 0.75]], "relaxed_in": "r²SCAN", "starting_structure": "a measured one from the Crystallography Open Database"}, "ground_state": {"method": "r²SCAN", "program": "dft", "energy_above_hull_meV_per_atom": 6, "magnetic_order": "none"}, "notes_on_the_results": {"notes": ["By Löwdin's projections, Sb's valence shell holds 1.68 s and 4.37 p electrons. These counts move charge from anions to cations, so they compare only between sites with like neighbours, and to about 0.03 electron. In a few test crystals an s electron was worth about −19 mm/s of shift, and a p electron +1.", "The remaining notes are on the crystal's structure and ground state.", "Its volume ends 5% larger than in the measured structure from which it began, which is beyond the usual error.", "Learned potentials relaxed some other structures of this formula and put them higher, and DFT didn't calculate them, so one may still be lower."]}, "run_times": {"this_property": ["r²SCAN single point with electric field gradients, 2 runs (4 atoms): 9 s (18×18×18 k-mesh) and 16 s (24×24×24 k-mesh) on 4 vCPUs (AMD EPYC).", "r²SCAN single point (4 atoms, 14×14×14 k-mesh): 7 s on 4 vCPUs (AMD EPYC).", "Together these used 2.1 vCPU-minutes."]}}